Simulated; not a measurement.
{"formula": "Ag7TeSe3", "space_group": "Cm", "property": "Bader charges", "method": {"name": "r²SCAN, with Bader's analysis of the density", "program": "our DFT code", "known_error": "In our tests on over 100 crystals, our DFT code's and VASP's mean charges of an element differed by 0.01 e in the median, and by about 0.3 e at most, in perchlorates, where our DFT code's match a calculation with all the electrons."}, "notes": ["A Bader charge is not an oxidation state: in a salt it's usually smaller, and in an alloy it also counts how the atoms share the space.", "Our own script averages the atoms' charges, and gives any maximum of the density on a bond between two like atoms of a non-metal or metalloid to those atoms.", "Electrons between the atoms, as in an electride, count as an atom's unless the density has a maximum there.", "The values leave out spin–orbit coupling."], "values": {"mean_charges_e": {"Ag": 0.29, "Te": -0.3, "Se": -0.58}, "mean_basin_volumes_Å3": {"Ag": 21.0, "Te": 32.0, "Se": 26.1}}, "structure": {"cell": {"a": 9.327, "b": 9.379, "c": 7.387, "beta": 127.28}, "sites": [["Ag", "2a", 0, 0, 0], ["Ag", "2a", 0.2473, 0, 0.5063], ["Ag", "2a", 0.5164, 0, 0.2457], ["Ag", "4b", 0.021, 0.2156, 0.5061], ["Ag", "4b", 0.2878, 0.2668, 0.0036], ["Te", "2a", 0.6214, 0, 0.7047], ["Se", "2a", 0.1737, 0, 0.8066], ["Se", "4b", 0.16, 0.2475, 0.2523]], "relaxed_in": "r²SCAN", "starting_structure": "a calculated one from the Alexandria database"}, "ground_state": {"method": "r²SCAN", "program": "our DFT code", "energy_above_hull_meV_per_atom": 59, "magnetic_order": "none"}, "run_times": {"this_property": ["Our DFT code, r²SCAN single point with Bader charges (11 atoms, 392 k-points): 51 s on 16 vCPUs (Intel Xeon)."]}}